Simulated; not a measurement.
{"formula": "Ba2MgSnSe5", "space_group": "Cmc2_1", "property": "Mössbauer parameters", "of": {"nucleus": "119Sn"}, "method": {"name": "r²SCAN+rVV10", "program": "dft", "known_error": "In our tests its isomer shifts missed 27 measured ones by 0.12 mm/s on average, and its splittings were typically a quarter off, and too large for tin(II)."}, "notes": ["The parameters are for atoms at rest. Velocities are for the γ ray of 23.87 keV. The splitting has the sign of eQVzz, for the excited level's tabulated quadrupole moment Q of −132 mb (Stone, IAEA, INDC(NDS)-0833, 2021).", "The isomer shift is against CaSnO₃ or SnO₂, from the density at the nucleus by a straight line that is fitted to the measured shifts of 27 sites. How well it ranks similar crystals hasn't been tested.", "Spin–orbit coupling is left out, which can move the gradients at and beside Sn. In our tests it moved some heavy elements' by next to nothing, and Bi's in Bi₂Se₃ by over half.", "Where the asymmetry is near 1, the signs and Vzz's axis say little."], "caution": "The crystal's structure or ground state is in some doubt; see the notes after the results.", "structure": {"cell": {"a": 4.16, "b": 19.558, "c": 12.934}, "sites": [["Ba", "4a", 0, 0.13, 0], ["Ba", "4a", 0, 0.1279, 0.3715], ["Mg", "4a", 0, 0.225, 0.721], ["Sn", "4a", 0, 0.4369, 0.1313], ["Se", "4a", 0, 0.0371, 0.7471], ["Se", "4a", 0, 0.2938, 0.3481], ["Se", "4a", 0, 0.3143, 0.07], ["Se", "4a", 0, 0.3538, 0.688], ["Se", "4a", 0, 0.498, 0.9611]], "relaxed_in": "r²SCAN+rVV10", "starting_structure": "a calculated one from the Alexandria database"}, "values": {"sites": {"Sn": {"isomer_shift_mm_per_s": 1.62, "quadrupole_splitting_mm_per_s": -0.51, "Vzz_1e21_V_per_m2": 5.5, "asymmetry": 0.88, "Vzz_axis": "along a"}}}, "ground_state": {"method": "r²SCAN+rVV10", "program": "dft", "energy_above_hull_meV_per_atom": 49, "magnetic_order": "none"}, "notes_on_the_results": {"notes": ["By Löwdin's projections, Sn's valence shell holds 1.26 s and 2.06 p electrons, of which the p orbital along the axis of Vzz holds 0.70 electrons, and the two across it 0.68 each on average. These counts move charge from anions to cations, so they compare only between sites with like neighbours, and to about 0.03 electron. In our tests an imbalance of under 0.2 electron followed the gradient poorly. In a few test crystals an s electron was worth about +3.6 mm/s of shift, and a p electron −0.4.", "The remaining notes are on the crystal's structure and ground state.", "In r²SCAN+rVV10, a gap as narrow as this crystal's is often half the real one, or less."]}, "run_times": {"this_property": ["r²SCAN+rVV10 single point with electric field gradients (18 atoms, 80 k-points): 22 s on 16 vCPUs (AMD EPYC).", "r²SCAN+rVV10 single point (18 atoms, 80 k-points): 46 s on 16 vCPUs (Intel Xeon).", "Together these used 18 vCPU-minutes."]}}